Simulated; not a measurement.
{"formula": "MnGaF5·2H2O", "space_group": "Imma", "property": "electric field gradients and quadrupole couplings", "method": {"name": "r²SCAN+U (U = 1.7 eV on Mn)", "program": "dft", "known_error": "In our tests on 74 crystals, none a known magnet or with a U, 83 quadrupole couplings lay typically 10% from the measured ones, but small ones can be far off, and in four salts with nearly degenerate d orbitals Fe's Mössbauer splittings were mostly 1.6 to 3 times too large."}, "notes": ["The gradients are for atoms at rest. Vzz is the tensor's principal value of largest size. A coupling is the size of eQVzz/h, for the isotope's tabulated quadrupole moment Q (Stone, IAEA, INDC(NDS)-0833, 2021). A site's number counts its element's sites in the structure's order.", "The gradients are those of the magnetic state, whose order, uneven filling of the orbitals or slight distortion can give a site a gradient or an asymmetry that the structure's symmetry forbids. Where it makes a site's atoms differ, the largest is given. An NQR line leaves out the hyperfine field of that order, which would split it.", "Our tests had no ²H. Where water or a CH₃, NH₃ or NH₄ group turns, a measured coupling is an average, and can be far smaller.", "The remaining notes are on the crystal's structure and ground state.", "In our tests on five chlorides and bromides, the gap in r²SCAN with a U was up to 1.5 eV too narrow. We have tested no fluoride, whose gap may be several eV too narrow.", "r²SCAN+U can choose the wrong magnetic order, or give one to a crystal that really has none."], "structure": {"cell": {"a": 7.515, "b": 10.771, "c": 6.6}, "sites": [["Mn", "4a", 0, 0, 0], ["Ga", "4c", 0.25, 0.25, 0.25], ["O", "8h", 0, 0.072, 0.6971], ["H", "16j", 0.1031, 0.0928, 0.6149], ["F", "4e", 0, 0.25, 0.3152], ["F", "16j", 0.2145, 0.1263, 0.0535]], "relaxed_in": "r²SCAN+U (U = 1.7 eV on Mn)", "starting_structure": "a calculated one from the Materials Project"}, "values": {"sites": {"Mn": {"Vzz_1e21_V_per_m2": -3.05, "asymmetry": 0.57, "isotope": "55Mn", "quadrupole_coupling_size_MHz": 24.3, "highest_NQR_line_MHz": 6.91}, "Ga": {"Vzz_1e21_V_per_m2": 4.49, "asymmetry": 0.09, "Vzz_axis": "towards a neighbouring F", "isotope": "69Ga", "quadrupole_coupling_size_MHz": 18.5, "highest_NQR_line_MHz": 9.29}, "O": {"Vzz_1e21_V_per_m2": -15.8, "asymmetry": 0.61, "isotope": "17O", "quadrupole_coupling_size_MHz": 9.79, "highest_NQR_line_MHz": 2.76}, "H": {"Vzz_1e21_V_per_m2": 3.76, "asymmetry": 0.15, "isotope": "2H", "quadrupole_coupling_size_MHz": 0.26, "highest_NQR_line_MHz": 0.204}, "F1": {"Vzz_1e21_V_per_m2": 13.5, "asymmetry": 0.11}, "F2": {"Vzz_1e21_V_per_m2": 9.47, "asymmetry": 0.62}}}, "ground_state": {"method": "r²SCAN+U", "program": "dft", "energy_above_hull_meV_per_atom": 0, "magnetic_order": "antiferromagnetic"}, "notes_on_the_results": {"notes": ["Among the atoms of Ga, Vzz lies along 2 different directions.", "By Löwdin's projections, Ga's p orbital along the axis of Vzz holds 0.36 electrons, and the two across it 0.37 each on average. These counts move charge from anions to cations, so they compare only between sites with like neighbours, and to about 0.03 electron. In our tests an imbalance of under 0.2 electron followed the gradient poorly."]}, "run_times": {"this_property": ["r²SCAN+U single point with electric field gradients (26 atoms, 144 k-points, spin-polarised): 39 s on 16 vCPUs (AMD EPYC).", "r²SCAN+U single point (26 atoms, 144 k-points, spin-polarised): 31 s on 16 vCPUs (AMD EPYC).", "Together these used 19 vCPU-minutes."]}}